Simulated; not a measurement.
{"formula": "Co4AuSe8", "space_group": "F-43m", "property": "Mössbauer parameters", "of": {"nucleus": "197Au"}, "method": {"name": "r²SCAN", "program": "dft", "known_error": "In our tests on ten salts, and no alloy, its splittings missed the measured ones by 0.4 mm/s on average, and by as much where they were small."}, "notes": ["The parameters are for atoms at rest. They are calculated with harder PAW data than usual. Velocities are for the γ ray of 77.3 keV.", "The values leave out spin–orbit coupling."], "structure": {"cell": {"a": 10.058}, "sites": [["Co", "16e", 0.3782, 0.3782, 0.3782], ["Au", "4a", 0, 0, 0], ["Se", "16e", 0.1418, 0.1418, 0.1418], ["Se", "16e", 0.612, 0.612, 0.612]], "relaxed_in": "r²SCAN", "starting_structure": "a calculated one from the Alexandria database"}, "values": {"sites": {"Au": {"isomer_shift_mm_per_s": null, "quadrupole_splitting_mm_per_s": 0}}}, "ground_state": {"method": "r²SCAN", "program": "dft", "energy_above_hull_meV_per_atom": 47, "magnetic_order": "none"}, "notes_on_the_results": {"notes": ["At Au the isomer shift comes out as +1.18 mm/s.", "By Löwdin's projections, Au's d orbitals hold 9.59 electrons. These counts move charge from anions to cations, so they compare only between sites with like neighbours, and to about 0.03 electron.", "The isomer shift is against a source in Pt, from the density at the nucleus by a straight line that is fitted to the measured shifts of 12 sites. It misses those by nearly a fifth of their range, so the shift isn't given as a value."]}, "run_times": {"this_property": ["r²SCAN single point with electric field gradients, 2 runs (13 atoms, 800 eV cutoff): 84 s (7×7×7 k-mesh) and 2.4 min (9×9×9 k-mesh) on 4 vCPUs (Intel Xeon).", "r²SCAN single point (13 atoms, 7×7×7 k-mesh): 82 s on 4 vCPUs (Intel Xeon).", "Together these used 20 vCPU-minutes."]}}